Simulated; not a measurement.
{"formula": "K2EuWO4(PO4)", "space_group": "Ibca", "property": "magnetic ordering temperature, exchange couplings and magnons", "method": {"name": "r²SCAN+U (U = 5.4 eV on Eu) linear response, with a classical Monte Carlo", "program": "The DFT code and UppASD 6.0.2", "known_error": "Our tests had too few crystals with such spins to give its error."}, "notes": ["These values belong to the calculated collinear order, which may well not be the real one, and another order would have others.", "The spins are turned slightly, with all the electrons free to relax, and the energy is mapped on E = −Σ J e·e over pairs of unit vectors, so a positive J favours parallel spins.", "The response is on a k-mesh of 32 points, with 532 empty bands and a smearing of 0.05 eV.", "The Curie–Weiss temperature is much rougher than an ordering temperature, and can have the wrong sign where couplings compete.", "With the same couplings, quantum spins S would have mean-field and Curie–Weiss temperatures (S + 1)/S times as large as these classical ones.", "The model leaves out the spins' dipolar energy, which matters where they order at a few kelvin.", "With a U the couplings and magnons may still be too strong. Classical spins order too low, which can hide that in the temperature.", "The values leave out spin–orbit coupling.", "The remaining notes are on the crystal's structure and ground state.", "r²SCAN puts Eu's filled 4f levels too high, which narrows the gap of a compound of divalent Eu or closes it, and its volume can be 5% too small. It also binds trivalent Eu too weakly, by about 0.6 eV for each Eu atom beyond its usual error, in our test against measurement.", "Beside the open 4f shell of trivalent Ce, Eu or Yb, the gap in r²SCAN usually opens at the 4f levels, and was 4 to 8 times too narrow in our tests on five oxides.", "r²SCAN can choose the wrong magnetic order, or give one to a crystal that really has none."], "caution": "Some of these results are doubtful; see the notes after them.", "structure": {"cell": {"a": 7.006, "b": 12.322, "c": 19.738}, "sites": [["K", "16f", 0.0341, 0.0775, 0.1562], ["Eu", "8d", 0.25, 0.3279, 0], ["W", "8e", 0, 0.25, 0.3322], ["P", "8d", 0.25, 0.0731, 0], ["O", "16f", 0.065, 0.1371, 0.7819], ["O", "16f", 0.0807, 0.1517, 0.0117], ["O", "16f", 0.2025, 0.215, 0.3835], ["O", "16f", 0.2204, 0.0011, 0.5613]], "relaxed_in": "r²SCAN", "starting_structure": "a measured one from the Crystallography Open Database"}, "values": {"curie_temperature_K": null}, "ground_state": {"method": "r²SCAN", "program": "dft", "energy_above_hull_meV_per_atom": 0, "magnetic_order": "ferromagnetic", "kind_of_order_is_decided_in_this_method": false}, "notes_on_the_results": {"notes": ["None of the figures below is given as a value, since its Eu has the moment of the trivalent ion, whose real orbital moment cancels its spin, so that the real crystal may lack the model's spins on Eu.", "In this calculation it is an insulator. Its spins are Eu 6.00 μB, with what they induce around them.", "The chief couplings in meV, each with the first atom's number of such neighbours: Eu–Eu −0.03 (2 at 4.00 Å), −0.03 (2 at 7.01 Å).", "All of one atom's couplings add up to: Eu −0.10 meV. The model fades them out between 7 and 14 Å, and each sum is of the faded ones, though the chief couplings are given whole.", "Cooled in UppASD, the model ends in a spiral or canted state, 0.09 meV per spin below this order. In that state the Eu–Eu pairs at 4.00 Å that are parallel in this order have a mean cosine of −0.31, and the Eu–Eu pairs at 7.01 Å that are parallel in this order have a mean cosine of −0.81.", "In a classical Monte Carlo (UppASD) the cooled state orders at 0.09 K, against 0.29 K in mean field. That state isn't the collinear order that was calculated. Couplings from small turns may not hold so far from the calculated order, so they suggest only that turning some spins would lower it. In one direction its order has next to no stiffness, since its layers or chains are hardly coupled or since couplings cancel, and a lone layer or chain of such spins never quite orders. So the Monte Carlo's figure is only an estimate: the temperature at which the order spreads across the finite sample that was simulated, or across one of its layers. Whether and where the real crystal orders would depend on its anisotropy and on quantum fluctuations, which are left out. The Curie–Weiss temperature is −0.40 K for these classical spins.", "In our tests this response put near neighbours' couplings up to about 4 meV too far in favour of the order that it started from. With couplings as weak as these, that can decide whether the order is stable, and raise its temperature and its magnons' energies and speeds.", "The remaining notes are on the crystal's structure and ground state.", "Its Eu has a moment of about 6 μB, which marks it as trivalent, or nearly so. The real trivalent ion has no moment in its ground state, since its orbital moment, which is left out here, cancels its spin. r²SCAN also puts its one empty majority-spin 4f level at or just above the Fermi level, which closes any real gap or makes it far too narrow.", "The magnetic order is undecided, since the lowest states are too close to rank with confidence."]}, "run_times": {"this_property": ["r²SCAN+U single point (52 atoms, 24 k-points, spin-polarised, light settings): 24 s on 16 vCPUs (AMD EPYC).", "r²SCAN+U single point with exchange couplings (52 atoms, 32 k-points, spin-polarised): 18 min on 32 vCPUs (AMD EPYC).", "UppASD, classical Heisenberg Monte Carlo temperature scan with the model's ground state (4 spins and 100 couplings per cell, supercells of some thousands of spins): 69 s on 16 vCPUs (AMD EPYC).", "Together these used 10 vCPU-hours."]}}